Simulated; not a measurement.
{"formula": "Os2Ge3", "space_group": "Pbcn", "property": "Mössbauer parameters", "of": {"nucleus": "189Os"}, "method": {"name": "r²SCAN", "program": "dft", "known_error": "These runs use's own PAW data, which differ from the ground state's."}, "notes": ["The parameters are for atoms at rest. Velocities are for the γ ray of 36.2 keV. The coupling is eQVzz, for the ground level's tabulated quadrupole moment Q of +860 mb (Stone, IAEA, INDC(NDS)-0833, 2021). A site's number counts its element's sites in the structure's order.", "The isomer shift is against a source of ¹⁸⁹Ir, from the density at the nucleus by a straight line that is fitted to the measured shifts of 5 sites. So few sites, none of them in an alloy, make the known error itself unsure, and three of them are complex ions, which we calculated in salts of our own choice. We haven't compared this nucleus's calculated couplings with measured ones.", "Spin–orbit coupling is left out, which can move the gradients at and beside Os. In our tests it moved some heavy elements' by next to nothing, and Bi's in Bi₂Se₃ by over half.", "Where the asymmetry is near 1, the signs and Vzz's axis say little.", "The remaining notes are on the crystal's structure and ground state.", "In an intermetallic compound, boride, carbide or silicide of a transition metal, the gap in r²SCAN can be too wide as well as too narrow.", "With spin–orbit coupling a gap in r²SCAN is usually too narrow, so it needn't be nearer the real one than the gap without."], "caution": "The crystal's structure or ground state is in some doubt; see the notes after the results.", "structure": {"cell": {"a": 11.534, "b": 9.259, "c": 5.772}, "sites": [["Os", "4c", 0, 0.039, 0.25], ["Os", "4c", 0, 0.5755, 0.25], ["Os", "8d", 0.2452, 0.1869, 0.2415], ["Ge", "8d", 0.0737, 0.2119, 0.9563], ["Ge", "8d", 0.1318, 0.3953, 0.4012], ["Ge", "8d", 0.1787, 0.0655, 0.5913]], "relaxed_in": "r²SCAN", "starting_structure": "a calculated one from the Materials Project"}, "values": {"sites": {"Os1": {"isomer_shift_mm_per_s": 1.27, "quadrupole_coupling_mm_per_s": 9.05, "Vzz_1e21_V_per_m2": 12.7, "asymmetry": 0.27, "Vzz_axis": "at 45° to its shortest bond (to Ge)"}, "Os2": {"isomer_shift_mm_per_s": 0.85, "quadrupole_coupling_mm_per_s": -12.36, "Vzz_1e21_V_per_m2": -17.4, "asymmetry": 0.81, "Vzz_axis": "along b"}, "Os3": {"isomer_shift_mm_per_s": 1.14, "quadrupole_coupling_mm_per_s": 4.79, "Vzz_1e21_V_per_m2": 6.72, "asymmetry": 0.89, "Vzz_axis": "at 48° to its shortest bond (to Ge)"}}, "mean_isomer_shift_mm_per_s": 1.1}, "ground_state": {"method": "r²SCAN", "program": "dft", "energy_above_hull_meV_per_atom": 0, "magnetic_order": "none"}, "notes_on_the_results": {"notes": ["By Löwdin's projections in the DFT code, Os1's d orbitals hold 7.22 electrons, and dxy + dx²−y² − (dxz + dyz)/2 − dz² is +0.02, with z along the axis of Vzz; Os2's d orbitals hold 7.24 electrons, and dxy + dx²−y² − (dxz + dyz)/2 − dz² is −0.05, with z along the axis of Vzz; Os3's d orbitals hold 7.21 electrons, and dxy + dx²−y² − (dxz + dyz)/2 − dz² is +0.02, with z along the axis of Vzz. These counts move charge from anions to cations, so they compare only between sites with like neighbours, and to about 0.03 electron. A positive imbalance makes Vzz more positive, but uneven p orbitals, which aren't counted, often outweigh it.", "The remaining notes are on the crystal's structure and ground state.", "The ground state's band edges weren't searched for again with spin–orbit coupling, so its gap with that may be too wide."]}, "run_times": {"this_property": ["r²SCAN single point with electric field gradients (40 atoms, 60 k-points): 44 s on 4 vCPUs (Intel Xeon).", "r²SCAN single point (40 atoms, 60 k-points): 63 s on 16 vCPUs (Intel Xeon).", "Together these used 20 vCPU-minutes."]}}